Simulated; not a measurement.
{"formula": "C17H17NO2S", "space_group": "P2_1", "property": "electric field gradients and quadrupole couplings", "method": {"name": "r²SCAN+rVV10", "program": "dft", "known_error": "In our tests on 74 crystals, 83 quadrupole couplings of various elements lay typically 10% from the measured ones, and within 25% four times in five, though small ones can be far off."}, "notes": ["The gradients are for atoms at rest. Vzz is the tensor's principal value of largest size. A coupling is the size of eQVzz/h, for the isotope's tabulated quadrupole moment Q (Stone, IAEA, INDC(NDS)-0833, 2021). A site's number counts its element's sites in the structure's order.", "Our tests had no ²H, and no ¹⁴N in a molecule. Where water or a CH₃, NH₃ or NH₄ group turns, a measured coupling is an average, and can be far smaller.", "The remaining notes are on the crystal's structure and ground state.", "In a crystal of molecules, the gap in r²SCAN+rVV10 was typically 35 to 45% narrower than by G₀W₀ in our tests."], "caution": "Some of these results are doubtful; see the notes after them.", "structure": {"cell": {"a": 5.286, "b": 8.626, "c": 14.826, "beta": 94.52}, "sites": [["C", "2a", -0.0111, 0, 0.269], ["C", "2a", 0.0845, 0.6981, 0.4333], ["C", "2a", 0.0808, 0.0867, 0.3432], ["C", "2a", 0.0907, 0.5983, 0.0456], ["C", "2a", 0.099, 0.0147, 0.1873], ["C", "2a", 0.1828, 0.5389, 0.1288], ["C", "2a", 0.2246, 0.7127, 0.0033], ["C", "2a", 0.2576, 0.6897, 0.3566], ["C", "2a", 0.2785, 0.1916, 0.3365], ["C", "2a", 0.297, 0.1186, 0.1798], ["C", "2a", 0.3328, 0.5233, 0.3337], ["C", "2a", 0.3883, 0.2088, 0.2537], ["C", "2a", 0.4108, 0.5934, 0.1715], ["C", "2a", 0.4279, 0.4284, 0.4161], ["C", "2a", 0.458, 0.2094, 0.8708], ["C", "2a", 0.4508, 0.7686, 0.0455], ["C", "2a", 0.4801, 0.0259, 0.7402], ["H", "2a", 0.0023, 0.8136, 0.4374], ["H", "2a", -0.0027, 0.076, 0.4071], ["H", "2a", 0.0315, 0.9455, 0.1293], ["H", "2a", 0.0871, 0.0548, 0.9861], ["H", "2a", 0.0725, 0.1159, 0.5765], ["H", "2a", 0.0775, 0.448, 0.16], ["H", "2a", 0.1706, 0.4228, 0.7241], ["H", "2a", 0.1912, 0.6732, 0.4974], ["H", "2a", 0.1548, 0.7569, 0.9376], ["H", "2a", 0.1534, 0.7331, 0.2946], ["H", "2a", 0.159, 0.4659, 0.3057], ["H", "2a", 0.2807, 0.2521, 0.8382], ["H", "2a", 0.314, 0.0936, 0.7157], ["H", "2a", 0.3848, 0.1311, 0.1165], ["H", "2a", 0.4008, 0.2135, 0.4724], ["H", "2a", 0.4433, 0.3579, 0.9869], ["H", "2a", 0.4453, 0.8646, 0.4149], ["O", "2a", 0.4623, 0.9874, 0.5153], ["O", "2a", 0.4809, 0.7797, 0.3741], ["N", "2a", 0.3674, 0.2758, 0.414], ["S", "2a", 0.347, 0.8308, 0.7559]], "relaxed_in": "r²SCAN+rVV10", "starting_structure": "a measured one from the Crystallography Open Database"}, "values": {"sites": {"C1": {"Vzz_1e21_V_per_m2": 3.12, "asymmetry": 0.06}, "C2": {"Vzz_1e21_V_per_m2": 0.6, "asymmetry": 0.32}, "C3": {"Vzz_1e21_V_per_m2": 2.62, "asymmetry": 0.27}, "C4": {"Vzz_1e21_V_per_m2": 3.04, "asymmetry": 0.13}, "C5": {"Vzz_1e21_V_per_m2": 2.85, "asymmetry": 0.11}, "C6": {"Vzz_1e21_V_per_m2": 2.75, "asymmetry": 0.15}, "C7": {"Vzz_1e21_V_per_m2": 3.03, "asymmetry": 0.06}, "C8": {"Vzz_1e21_V_per_m2": 3.17, "asymmetry": 0.41}, "C9": {"Vzz_1e21_V_per_m2": -2.64, "asymmetry": 0.08}, "C10": {"Vzz_1e21_V_per_m2": 2.91, "asymmetry": 0.23}, "C11": {"Vzz_1e21_V_per_m2": -0.93, "asymmetry": 0.67}, "C12": {"Vzz_1e21_V_per_m2": -2.15, "asymmetry": 0.33}, "C13": {"Vzz_1e21_V_per_m2": 2.6, "asymmetry": 0.51}, "C14": {"Vzz_1e21_V_per_m2": 3.64, "asymmetry": 0.53}, "C15": {"Vzz_1e21_V_per_m2": 2.76, "asymmetry": 0.21}, "C16": {"Vzz_1e21_V_per_m2": 3.01, "asymmetry": 0.13}, "C17": {"Vzz_1e21_V_per_m2": 2.29, "asymmetry": 0.46}, "H1": {"Vzz_1e21_V_per_m2": 2.84, "asymmetry": 0.04, "isotope": "2H", "quadrupole_coupling_size_MHz": 0.196, "highest_NQR_line_MHz": 0.149}, "H2": {"Vzz_1e21_V_per_m2": 2.91, "asymmetry": 0.07, "isotope": "2H", "quadrupole_coupling_size_MHz": 0.201, "highest_NQR_line_MHz": 0.155}, "H3": {"Vzz_1e21_V_per_m2": 2.87, "asymmetry": 0.07, "isotope": "2H", "quadrupole_coupling_size_MHz": 0.199, "highest_NQR_line_MHz": 0.153}, "H4": {"Vzz_1e21_V_per_m2": 2.89, "asymmetry": 0.06, "isotope": "2H", "quadrupole_coupling_size_MHz": 0.2, "highest_NQR_line_MHz": 0.153}, "H5": {"Vzz_1e21_V_per_m2": 2.75, "asymmetry": 0.04, "isotope": "2H", "quadrupole_coupling_size_MHz": 0.19, "highest_NQR_line_MHz": 0.145}, "H6": {"Vzz_1e21_V_per_m2": 2.84, "asymmetry": 0.07, "isotope": "2H", "quadrupole_coupling_size_MHz": 0.196, "highest_NQR_line_MHz": 0.151}, "H7": {"Vzz_1e21_V_per_m2": 2.79, "asymmetry": 0.06, "isotope": "2H", "quadrupole_coupling_size_MHz": 0.193, "highest_NQR_line_MHz": 0.147}, "H8": {"Vzz_1e21_V_per_m2": 2.83, "asymmetry": 0.04, "isotope": "2H", "quadrupole_coupling_size_MHz": 0.196, "highest_NQR_line_MHz": 0.149}, "H9": {"Vzz_1e21_V_per_m2": 2.86, "asymmetry": 0.06, "isotope": "2H", "quadrupole_coupling_size_MHz": 0.198, "highest_NQR_line_MHz": 0.151}, "H10": {"Vzz_1e21_V_per_m2": 2.56, "asymmetry": 0.04, "isotope": "2H", "quadrupole_coupling_size_MHz": 0.177, "highest_NQR_line_MHz": 0.134}, "H11": {"Vzz_1e21_V_per_m2": 2.61, "asymmetry": 0.02, "isotope": "2H", "quadrupole_coupling_size_MHz": 0.18, "highest_NQR_line_MHz": 0.136}, "H12": {"Vzz_1e21_V_per_m2": 2.89, "asymmetry": 0.07, "isotope": "2H", "quadrupole_coupling_size_MHz": 0.2, "highest_NQR_line_MHz": 0.154}, "H13": {"Vzz_1e21_V_per_m2": 2.68, "asymmetry": 0.03, "isotope": "2H", "quadrupole_coupling_size_MHz": 0.185, "highest_NQR_line_MHz": 0.14}, "H14": {"Vzz_1e21_V_per_m2": 2.84, "asymmetry": 0.07, "isotope": "2H", "quadrupole_coupling_size_MHz": 0.196, "highest_NQR_line_MHz": 0.151}, "H15": {"Vzz_1e21_V_per_m2": 3.1, "asymmetry": 0.17, "isotope": "2H", "quadrupole_coupling_size_MHz": 0.214, "highest_NQR_line_MHz": 0.17}, "H16": {"Vzz_1e21_V_per_m2": 2.82, "asymmetry": 0.06, "isotope": "2H", "quadrupole_coupling_size_MHz": 0.195, "highest_NQR_line_MHz": 0.149}, "H17": {"Vzz_1e21_V_per_m2": 3.48, "asymmetry": 0.16, "isotope": "2H", "quadrupole_coupling_size_MHz": 0.241, "highest_NQR_line_MHz": 0.19}, "O1": {"Vzz_1e21_V_per_m2": -14.0, "asymmetry": 0.4, "isotope": "17O", "quadrupole_coupling_size_MHz": 8.68, "highest_NQR_line_MHz": 2.53}, "O2": {"Vzz_1e21_V_per_m2": 16.1, "asymmetry": 0.98, "isotope": "17O", "quadrupole_coupling_size_MHz": 9.98, "highest_NQR_line_MHz": 2.65}, "N": {"Vzz_1e21_V_per_m2": -7.43, "asymmetry": 0.32, "Vzz_axis": "at 88° to the line to its nearest atom, an H", "isotope": "14N", "quadrupole_coupling_size_MHz": 3.67, "highest_NQR_line_MHz": 3.04}, "S": {"Vzz_1e21_V_per_m2": -26.6, "asymmetry": 0.61, "isotope": "33S", "quadrupole_coupling_size_MHz": 44.7, "highest_NQR_line_MHz": 23.7}}}, "ground_state": {"method": "r²SCAN+rVV10", "program": "dft", "energy_above_hull_meV_per_atom": 163, "magnetic_order": "none"}, "notes_on_the_results": {"notes": ["By Löwdin's projections, N's p orbital along the axis of Vzz holds 1.59 electrons, and the two across it 1.24 each on average. These counts move charge from anions to cations, so they compare only between sites with like neighbours, and to about 0.03 electron. In our tests such counts followed large changes of a gradient, but not always those of about 10%.", "Where the asymmetry is near 1, Vzz's sign and axis say little."]}, "run_times": {"this_property": ["r²SCAN+rVV10 single point with electric field gradients (76 atoms, 60 k-points): 23 s on 16 vCPUs (AMD EPYC).", "r²SCAN+rVV10 single point (76 atoms, 60 k-points): 96 s on 16 vCPUs (Intel Xeon).", "Together these used 32 vCPU-minutes."]}}